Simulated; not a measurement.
{"formula": "Tl3Er2YS6", "space_group": "C2/m", "property": "refractive index and optical absorption", "method": {"name": "r²SCAN+rVV10 by independent particles, moved to HSE06's gap, without excitons, local fields, phonons or spin–orbit coupling", "program": "our DFT code", "known_error": "We have no test with 4f electrons held in the core, and in our tests on 54 other crystals with direct gaps over 1.2 eV, it missed the refractive index measured below the gap by 3% on average."}, "notes": ["If p, d or f levels of Tl form a band edge, spin–orbit coupling mixes them, which can brighten a weak or forbidden transition, though not one that parity forbids. The 4f electrons of Er are held in the core, so every transition from or to them is missing, and the real crystal can absorb light below these onsets.", "The onsets share the error of HSE06's gap. In our tests on six semiconductors with 4f electrons in the core, HSE06's gap was narrower than the measured one, mostly an edge of absorption, by 0.35 eV on average and by up to 0.6.", "Coordinates of k are in the reciprocal axes of the conventional cell.", "The remaining notes are on the crystal's structure and ground state.", "Er is calculated as trivalent, with its 4f electrons held in the core, so their moment and levels are left out. Its PAW file is pslibrary's, regenerated with an added f projector that was set by agreement with VASP.", "The gap in r²SCAN+rVV10 is typically 20 to 30% too narrow, by our tests.", "With spin–orbit coupling a gap in r²SCAN+rVV10 is usually too narrow, so it needn't be nearer the real one than the gap without.", "The ground state's values with spin–orbit coupling are our DFT code's without it, plus the changes that VASP finds in r²SCAN, since our DFT code can't add it with our PAW files that hold 4f electrons in the core."], "caution": "Some of these results are doubtful; see the notes after them.", "values": {"refractive_index_at_long_wavelengths": 2.59, "electronic_permittivity": 6.69, "refractive_index_at_589_nm": 2.77, "refractive_index_at_589_nm_by_polarisation": {"along a": 2.73, "along b": 2.73, "perpendicular to the ab plane": 2.84}, "birefringence_at_long_wavelengths": 0.09, "birefringence_at_589_nm": 0.113, "abbe_number": null, "onset_of_direct_absorption_at_1_per_μm_eV": 3.28, "onset_above_band_gap_eV": 1.32, "onset_of_direct_absorption_at_10_per_μm_eV": 3.69, "direct_absorption_at_589_nm_per_μm": 0, "efficiency_of_an_ideal_solar_cell_0.5_μm_thick_by_direct_absorption_percent": 1.3}, "structure": {"cell": {"a": 6.861, "b": 11.885, "c": 7.804, "beta": 107.05}, "sites": [["Tl", "2a", 0, 0, 0], ["Tl", "4g", 0, 0.3338, 0], ["Er", "4h", 0, 0.1667, 0.5], ["Y", "2d", 0, 0.5, 0.5], ["S", "4i", 0.2299, 0, 0.6982], ["S", "8j", 0.2345, 0.3319, 0.6989]], "relaxed_in": "r²SCAN+rVV10", "starting_structure": "a calculated one from the Alexandria database"}, "ground_state": {"method": "r²SCAN+rVV10", "program": "our DFT code", "energy_above_hull_meV_per_atom": 0, "magnetic_order_without_4f_moments": "none"}, "notes_on_the_results": {"notes": ["Every transition is moved up by 0.38 eV, which makes the least direct gap 2.56 eV, as in HSE06. The band gap in HSE06 is 1.96 eV, and without phonons nothing is absorbed between the two.", "The transition across r²SCAN+rVV10's least direct gap, at the zone-boundary point k = (0, 0, 0.5), is forbidden or nearly so: its Kane energy 2|p|²/m is under 0.01 eV. The first transition at that point whose mean Kane energy is 1 eV or more lies 0.78 eV higher.", "Direct absorption that is under 1 per μm, but can still matter in a thick piece, begins at the least direct gap of 2.56 eV.", "The polarisations' onsets lie close together: their spread, from where one reaches 1 per μm to where all do, is 0.05 eV.", "Up to 10 eV, the mean ε₂, smoothed by 0.1 eV, has peaks of 17 at 4.6 eV and 3.1 at 9.4 eV.", "The mean index rises by 0.1517 from 656 to 486 nm, for an Abbe number of 11.6, which doesn't count, since the crystal absorbs at or near those wavelengths.", "Sunlight (AM1.5G) offers 15.5 mA/cm² above the band gap of 1.96 eV, of which a film 500 nm thick on a mirror, with no reflection at its front, absorbs 0.9 by direct transitions. With only the radiative loss of a perfect absorber with that gap, a film's efficiency would be 1.3%. With so indirect a gap a real film also absorbs with a phonon's help, as silicon does, and could be far more efficient.", "Spin–orbit coupling, which is left out, narrows the least direct gap by an estimated 0.22 eV, and may move the onsets by as much.", "The remaining notes are on the crystal's structure and ground state.", "The ground state's band edges weren't searched for again with spin–orbit coupling, so its gap with that may be too wide."]}, "run_times": {"this_property": ["Our DFT code, HSE06 single point with band energies (12 atoms, 36 k-points, bands at 3 k-points): 3.4 min on 16 vCPUs (Intel Xeon).", "Our DFT code, r²SCAN+rVV10 single point with independent-particle optics (12 atoms, 4×4×4 k-mesh, 125 bands, k·p interpolation between the k-points): 2.1 min on 4 vCPUs (Intel Xeon).", "Our DFT code, r²SCAN+rVV10 single point with independent-particle optics (12 atoms, 4×4×4 k-mesh, 1 k-point for the optics, 37 empty bands): 41 s on 4 vCPUs (Intel Xeon).", "Together these used 66 vCPU-minutes."]}}